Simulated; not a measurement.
{"formula": "MgRhCuAu", "space_group": "Pmmm", "property": "surface energy and work function", "of": {"face": "(1 1 1)", "termination": "MgRhCuAu, with MgRhCuAu at 2.23 Å beneath it as cut"}, "method": {"name": "r²SCAN on a slab", "program": "dft", "known_error": "In our r²SCAN tests, work functions were 0.2 eV too low on average and up to 0.7 (37 faces of 16 crystals), and five elements' mean surface energies within 21% of measurement; compounds' are untested."}, "notes": ["The surface stress is rough: in our test on one face of a metal, it went from 0.8 to 1.9 N/m with the mesh and the thickness.", "The cut breaks 7.7 Cu–Au (2.68 Å), 7.7 Mg–Au (2.72 Å), 7.7 Mg–Cu (2.84 Å), 7.7 Mg–Rh (2.68 Å), 7.7 Rh–Au (2.84 Å) and 7.7 Rh–Cu (2.72 Å) bonds per nm², for the two new faces together.", "The slab is bare and stoichiometric. A learned potential (PET-OMat) chose its cut and starting positions, from which r²SCAN relaxed it. A reconstruction may have been missed, and no other thickness was tried.", "The values leave out spin–orbit coupling."], "structure": {"cell": {"a": 3.619, "b": 3.957, "c": 4.072}, "sites": [["Mg", "1a", 0, 0, 0], ["Rh", "1f", 0.5, 0.5, 0], ["Cu", "1g", 0, 0.5, 0.5], ["Au", "1d", 0.5, 0, 0.5]], "relaxed_in": "r²SCAN", "starting_structure": "a calculated one from the Alexandria database", "slab": {"atoms": 28, "thickness_A": 15.6, "surface_cell": {"a": 5.36, "b": 5.45, "gamma": 63.4}}}, "values": {"surface_energy_J_per_m2": 1.42, "work_function_eV": 4.43, "tensile_surface_stress_averaged_over_directions_N_per_m": 1.7, "outer_atoms_move_out_from_slab_middle_A": {"Rh": -0.14, "Au": 0.01, "Mg": 0.14, "Cu": -0.07}}, "ground_state": {"method": "r²SCAN", "program": "dft", "energy_above_hull_meV_per_atom": 15, "magnetic_order": "none"}, "run_times": {"this_property": ["The learned potential PET-OMat, first guess at the structure, which DFT may not use (4 atoms): 10 s on 4 vCPUs (AMD EPYC).", "The learned potential PET-OMat, screening and relaxations of candidate slabs, 3 runs (at most 112 atoms): from 25 s (1 face) to 75 s (12 faces) on 16 vCPUs, summing to 2.1 min.", "r²SCAN relaxation in a fixed cell, 3 runs (cell with vacuum, 4 steps): from 20 s (16 atoms, 90 k-points) to 43 s (28 atoms, 49 k-points) on 16 vCPUs (AMD EPYC), summing to 86 s.", "r²SCAN single point, 3 runs (cell with vacuum): from 29 s (16 atoms, 210 k-points) to 80 s (28 atoms, 110 k-points) on 16 vCPUs (AMD EPYC), summing to 2.4 min.", "r²SCAN single point, 3 runs (4 atoms): from 22 s (3,360 k-points) to 58 s (3,300 k-points) on 4 vCPUs (AMD EPYC), summing to 1.7 min.", "Together these used 1.7 vCPU-hours.", "These runs were for 3 cuts of its faces together."]}}